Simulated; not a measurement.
{"formula": "Ti6Pd5Zn", "space_group": "Cmmm", "property": "Bader charges", "method": {"name": "r²SCAN, with Bader's analysis of the density", "program": "our DFT code", "known_error": "In our tests on over 100 crystals, our DFT code's and VASP's mean charges of an element differed by 0.01 e in the median, and by about 0.3 e at most, in perchlorates, where our DFT code's match a calculation with all the electrons."}, "notes": ["Sites are numbered by element in the order of the structure's list, and are given only where an element's atoms differ by 0.05 e or more.", "A Bader charge is not an oxidation state: in a salt it's usually smaller, and in an alloy it also counts how the atoms share the space.", "Our own script averages the atoms' charges, and gives any maximum of the density on a bond between two like atoms of a non-metal or metalloid to those atoms.", "Electrons between the atoms, as in an electride, count as an atom's unless the density has a maximum there.", "The remaining notes are on the crystal's structure and ground state.", "r²SCAN can give a metal moments that are too large, or that the real one lacks, and can choose the wrong order."], "values": {"mean_charges_e": {"Ti": 1.21, "Pd": -1.32, "Zn": -0.67}, "charges_of_unlike_sites_e": {"Pd1": -1.27, "Pd2": -1.24, "Pd3": -1.41}, "mean_basin_volumes_Å3": {"Ti": 11.1, "Pd": 20.4, "Zn": 16.6}}, "structure": {"cell": {"a": 3.983, "b": 11.973, "c": 7.764}, "sites": [["Ti", "4k", 0, 0, 0.2485], ["Ti", "8n", 0, 0.3331, 0.2494], ["Pd", "2b", 0.5, 0, 0], ["Pd", "4i", 0, 0.1669, 0], ["Pd", "4j", 0, 0.164, 0.5], ["Zn", "2c", 0.5, 0, 0.5]], "relaxed_in": "r²SCAN", "starting_structure": "a calculated one from the Alexandria database"}, "ground_state": {"method": "r²SCAN", "program": "our DFT code", "energy_above_hull_meV_per_atom": 47, "magnetic_order": "antiferromagnetic"}, "run_times": {"this_property": ["Our DFT code, r²SCAN single point with Bader charges (12 atoms, 540 k-points, spin-polarised): 1.8 min on 16 vCPUs (Intel Xeon)."]}}